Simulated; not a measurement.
{"formula": "Sc(NH3)Cl3", "space_group": "P-1", "property": "electric field gradients and quadrupole couplings", "method": {"name": "r²SCAN+rVV10", "program": "dft", "known_error": "In our tests on 74 crystals, 83 quadrupole couplings of various elements lay typically 10% from the measured ones, and within 25% four times in five, though small ones can be far off."}, "notes": ["The gradients are for atoms at rest. Vzz is the tensor's principal value of largest size. A coupling is the size of eQVzz/h, for the isotope's tabulated quadrupole moment Q (Stone, IAEA, INDC(NDS)-0833, 2021). A site's number counts its element's sites in the structure's order.", "Our tests had no ²H, and no ¹⁴N in a molecule. Where water or a CH₃, NH₃ or NH₄ group turns, a measured coupling is an average, and can be far smaller.", "The remaining notes are on the crystal's structure and ground state.", "The gap in r²SCAN+rVV10 is typically 20 to 30% too narrow, by our tests."], "caution": "Some of these results are doubtful; see the notes after them.", "values": {"sites": {"Sc1": {"Vzz_1e21_V_per_m2": 1.58, "asymmetry": 0.76, "isotope": "45Sc", "quadrupole_coupling_size_MHz": 8.38, "highest_NQR_line_MHz": 1.68}, "Sc2": {"Vzz_1e21_V_per_m2": 1.45, "asymmetry": 0.9, "isotope": "45Sc", "quadrupole_coupling_size_MHz": 7.69, "highest_NQR_line_MHz": 1.5}, "N1": {"Vzz_1e21_V_per_m2": -5.36, "asymmetry": 0.09, "isotope": "14N", "quadrupole_coupling_size_MHz": 2.65, "highest_NQR_line_MHz": 2.05}, "N2": {"Vzz_1e21_V_per_m2": -5.38, "asymmetry": 0.09, "isotope": "14N", "quadrupole_coupling_size_MHz": 2.66, "highest_NQR_line_MHz": 2.05}, "H1": {"Vzz_1e21_V_per_m2": 3.48, "asymmetry": 0.07, "isotope": "2H", "quadrupole_coupling_size_MHz": 0.241, "highest_NQR_line_MHz": 0.185}, "H2": {"Vzz_1e21_V_per_m2": 3.28, "asymmetry": 0.07, "isotope": "2H", "quadrupole_coupling_size_MHz": 0.227, "highest_NQR_line_MHz": 0.174}, "H3": {"Vzz_1e21_V_per_m2": 3.29, "asymmetry": 0.07, "isotope": "2H", "quadrupole_coupling_size_MHz": 0.228, "highest_NQR_line_MHz": 0.175}, "H4": {"Vzz_1e21_V_per_m2": 3.28, "asymmetry": 0.07, "isotope": "2H", "quadrupole_coupling_size_MHz": 0.227, "highest_NQR_line_MHz": 0.174}, "H5": {"Vzz_1e21_V_per_m2": 3.29, "asymmetry": 0.07, "isotope": "2H", "quadrupole_coupling_size_MHz": 0.227, "highest_NQR_line_MHz": 0.174}, "H6": {"Vzz_1e21_V_per_m2": 3.5, "asymmetry": 0.07, "isotope": "2H", "quadrupole_coupling_size_MHz": 0.242, "highest_NQR_line_MHz": 0.186}, "Cl1": {"Vzz_1e21_V_per_m2": -5.17, "asymmetry": 0.44, "Vzz_axis": "at 88° to its shortest bond (to Sc)", "isotope": "35Cl", "quadrupole_coupling_size_MHz": 10.2, "highest_NQR_line_MHz": 5.27}, "Cl2": {"Vzz_1e21_V_per_m2": -5.95, "asymmetry": 0.26, "Vzz_axis": "at 87° to its shortest bond (to Sc)", "isotope": "35Cl", "quadrupole_coupling_size_MHz": 11.8, "highest_NQR_line_MHz": 5.94}, "Cl3": {"Vzz_1e21_V_per_m2": 4.1, "asymmetry": 0.03, "Vzz_axis": "towards a neighbouring Sc", "isotope": "35Cl", "quadrupole_coupling_size_MHz": 8.1, "highest_NQR_line_MHz": 4.05}, "Cl4": {"Vzz_1e21_V_per_m2": 4.0, "asymmetry": 0.01, "Vzz_axis": "towards a neighbouring Sc", "isotope": "35Cl", "quadrupole_coupling_size_MHz": 7.9, "highest_NQR_line_MHz": 3.95}, "Cl5": {"Vzz_1e21_V_per_m2": -5.94, "asymmetry": 0.28, "Vzz_axis": "at 88° to its shortest bond (to Sc)", "isotope": "35Cl", "quadrupole_coupling_size_MHz": 11.7, "highest_NQR_line_MHz": 5.95}, "Cl6": {"Vzz_1e21_V_per_m2": -5.1, "asymmetry": 0.44, "Vzz_axis": "at 89° to its shortest bond (to Sc)", "isotope": "35Cl", "quadrupole_coupling_size_MHz": 10.1, "highest_NQR_line_MHz": 5.2}}}, "structure": {"cell": {"a": 6.924, "b": 9.06, "c": 9.141, "alpha": 72.44, "beta": 78.03, "gamma": 78.82}, "sites": [["Sc", "2i", 0.0834, 0.1948, 0.4386], ["Sc", "2i", 0.3999, 0.3087, 0.0503], ["N", "2i", 0.2918, 0.2866, 0.5353], ["N", "2i", 0.2982, 0.7983, 0.0425], ["H", "2i", 0.1843, 0.7729, 0.0036], ["H", "2i", 0.2756, 0.4062, 0.4997], ["H", "2i", 0.2674, 0.2569, 0.6541], ["H", "2i", 0.2681, 0.762, 0.1613], ["H", "2i", 0.2842, 0.9177, 0.0134], ["H", "2i", 0.4386, 0.2488, 0.5034], ["Cl", "2i", 0.0889, 0.4212, 0.2019], ["Cl", "2i", 0.1061, 0.955, 0.6633], ["Cl", "2i", 0.2087, 0.6786, 0.434], ["Cl", "2i", 0.2272, 0.1912, 0.9241], ["Cl", "2i", 0.4, 0.08, 0.2863], ["Cl", "2i", 0.4137, 0.5503, 0.8299]], "relaxed_in": "r²SCAN+rVV10", "starting_structure": "a measured one from the Crystallography Open Database"}, "ground_state": {"method": "r²SCAN+rVV10", "program": "dft", "energy_above_hull_meV_per_atom": 0, "magnetic_order": "none"}, "notes_on_the_results": {"notes": ["By Löwdin's projections, Cl1's p orbital along the axis of Vzz holds 1.89 electrons, and the two across it 1.80 each on average; Cl2's p orbital along the axis of Vzz holds 1.89 electrons, and the two across it 1.80 each on average; Cl5's p orbital along the axis of Vzz holds 1.90 electrons, and the two across it 1.80 each on average. These counts move charge from anions to cations, so they compare only between sites with like neighbours, and to about 0.03 electron. In our tests an imbalance of under 0.2 electron followed the gradient poorly.", "Where the asymmetry is near 1, Vzz's sign and axis say little."]}, "run_times": {"this_property": ["r²SCAN+rVV10 single point with electric field gradients (32 atoms, 80 k-points): 28 s on 16 vCPUs (AMD EPYC).", "r²SCAN+rVV10 single point (32 atoms, 80 k-points): 25 s on 16 vCPUs (AMD EPYC).", "Together these used 14 vCPU-minutes."]}}